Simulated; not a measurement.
{"material": "amorphous SiO₂/largely crystalline HfO₂ with an oxide layer of 50% Mg and 50% Nb", "family": "dipole layers between amorphous silica and largely crystalline hafnia", "design": {"dopant": "Nb", "codopant": "Mg", "share": 50}, "added_cations_1e14_per_cm2": {"Mg": 3.63, "Nb": 3.63}, "method": "Learned potentials made this structure. NEP89 quenched the two films, and PET-MAD relaxed them, and then, with every mass set to 25 u, melted the middle of the stack at 5000 K, held it at 3200 K for 4.5 ps, cooled it to 1400 K in 9 ps and then to 100 K, and relaxed it. r²SCAN at 500 eV (PAW, Γ point, dipole correction) then relaxed it for up to 12 steps, towards 0.12 eV/Å. Atoms tagged 0 stayed where the potentials put them, and those tagged 2 moved as one body. The undoped stacks' and crystalline oxides' values were calculated beforehand in the DFT code, with the same PAW files. A threshold shift is the vacuum step of a blank, which is the same stack with a layer of HfO₂, less this stack's.", "check_against_measurements": "This method missed its check: for six elements, differences between mean shifts were 0.32 V off, where 0.25 was allowed and predicting no change gives 0.44. That supports a large change's direction, and not its size. The other quantities are unchecked. No measured shift was compared for Nb.", "limits": "There is no silicon channel, gate metal or fixed charge, and the layer was put at the interface by hand. The potentials have no explicit long-range electrostatics. PET-MAD's energies favour large dipoles more than r²SCAN's do, so it probably exaggerates differences between layers. The slab's free faces can set its gap. The melt's height is fixed by an assumed volume for each oxide, which the added thickness mostly repeats.", "note": "This is one small glass. Its step scatters from glass to glass by 0.6 to 1.2 V, depending on the layer, so only the mean of many is a prediction. A state's shares are as the DFT code divides it among the atoms, and another division would give other shares.", "zero_of_the_shifts": "The blank only adds HfO₂ to HfO₂, which should shift nothing, yet its vacuum step lies 0.26 ± 0.05 V from that of the stack with no layer, for an unknown cause. So the zero of these shifts is unsure by about that much, and those from the blank were mostly more negative than the measured ones. This layer's mean shift is negative from the blank and positive from the stack with no layer, so the calculation doesn't show which way it moves a threshold.", "threshold_shift_of_all_cells_V": {"mean": -0.062, "standard_error": 0.082, "cells": 128, "mean_from_the_stack_with_no_layer": 0.203}, "r2SCAN": {"vacuum_step_hafnia_less_silica_eV": 0.005, "slab_gap_eV": 1.801, "highest_filled_state_shares": {"Si": 0.0, "O": 0.96, "Hf": 0.04, "Nb": 0.0, "Mg": 0.0}, "lowest_empty_state_shares": {"Si": 0.02, "O": 0.32, "Hf": 0.0, "Nb": 0.66, "Mg": 0.0}, "threshold_shift_V": -1.838, "largest_force_left_eV_per_angstrom": 0.086, "dopants": {"Mg": {"effective_coordination_number": 4.4, "oxygen_bond_angstrom": 2.009, "share_of_its_oxygens_on_Si": 0.4, "share_of_its_oxygens_on_Hf": 0.67}, "Nb": {"effective_coordination_number": 4.35, "oxygen_bond_angstrom": 1.9, "share_of_its_oxygens_on_Si": 0.56, "share_of_its_oxygens_on_Hf": 0.33}}, "Si_O_Si_bridges": 38, "oxygens_on_one_Si": 20, "O_O_bonds": 0}, "structure_from_the_learned_potentials": {"cell_angstrom": [10.5, 10.5, 29.0], "elements": "Si O O O O Si O Si O O O O O O O O Si O O O O Si Si O Si Si Si Si O O O O O O O O O Si O O O Si Si O O O Si O Si Si Si Si O O Si O O O O O O O Si Si O O Si Si O Si O O Hf O O O Hf O O Hf O Hf Hf Hf O O O Hf Hf Hf O O O O O O O O O O O Hf O Hf Hf O O O Hf Hf O Hf O Hf O O O O O Hf Hf O O O O O Hf O O O O Hf Hf O Hf O O O O O O O Hf Hf O O O Nb Mg O O Mg O Nb O O O O O Nb Nb O Mg O Mg O", "tags": "1111100110011010000000000111011101111111110010011001101101101011000000012121111111212112121212121221222211211111112122222122211122122111222212221111111111111111111111", "positions_angstrom": [[10.304, 9.37, 10.95], [4.142, 4.709, 10.709], [8.8, 7.348, 13.22], [0.006, 7.783, 11.121], [3.885, 0.13, 10.202], [8.188, 0.898, 6.844], [1.486, 5.811, 5.195], [4.184, 0.511, 11.736], [9.018, 5.532, 11.388], [5.612, 6.841, 7.192], [10.018, 4.666, 8.454], [9.137, 2.99, 11.126], [2.721, 5.764, 15.727], [2.063, 1.444, 7.815], [8.815, 9.454, 10.351], [3.98, 1.221, 5.866], [5.26, 0.381, 6.437], [0.76, 6.857, 7.51], [5.217, 0.581, 8.038], [10.128, 4.132, 5.948], [8.543, 2.496, 7.171], [6.962, 6.324, 7.99], [1.515, 7.2, 6.104], [6.756, 0.891, 6.032], [4.861, 9.972, 9.146], [9.808, 6.72, 12.159], [0.137, 2.601, 10.761], [6.65, 0.712, 13.298], [9.312, 0.175, 5.87], [5.777, 6.334, 11.843], [8.41, 3.987, 13.485], [2.184, 3.798, 13.156], [3.102, 7.544, 6.318], [10.464, 9.922, 12.562], [5.745, 0.783, 11.969], [3.642, 9.838, 12.666], [6.249, 9.403, 9.785], [0.644, 9.183, 17.797], [0.983, 10.135, 10.111], [0.051, 1.831, 9.344], [6.343, 5.588, 9.305], [5.765, 5.152, 10.742], [1.259, 4.335, 5.908], [4.125, 8.691, 8.453], [1.734, 5.923, 9.747], [7.865, 5.227, 7.125], [2.407, 1.551, 6.185], [5.568, 7.312, 14.228], [5.018, 6.096, 13.287], [0.943, 5.465, 8.331], [9.067, 4.085, 7.203], [7.731, 9.192, 9.166], [6.778, 4.011, 11.306], [0.387, 9.993, 7.734], [9.39, 0.158, 13.665], [8.161, 0.587, 12.72], [1.448, 0.438, 5.489], [0.764, 1.778, 12.005], [3.374, 6.185, 12.847], [7.754, 7.709, 8.423], [1.267, 3.754, 10.672], [8.077, 10.421, 8.189], [8.294, 4.15, 11.862], [2.103, 2.212, 12.846], [0.643, 8.482, 5.552], [5.111, 9.277, 6.113], [0.287, 9.986, 6.111], [4.492, 8.036, 6.996], [2.027, 2.975, 5.451], [0.948, 0.635, 8.735], [1.867, 4.512, 7.411], [3.402, 1.904, 11.953], [8.423, 9.694, 22.267], [6.128, 2.03, 16.785], [4.542, 9.687, 23.753], [3.303, 2.747, 20.152], [9.748, 0.997, 19.718], [6.95, 8.785, 16.614], [8.634, 5.974, 18.432], [7.652, 8.111, 14.766], [5.736, 2.382, 19.485], [4.825, 8.077, 19.61], [0.588, 0.932, 23.364], [2.559, 0.869, 16.154], [7.308, 0.945, 21.983], [1.425, 7.708, 17.931], [9.609, 8.523, 17.68], [5.84, 0.94, 23.377], [7.742, 9.361, 18.464], [3.18, 6.178, 22.272], [5.704, 10.068, 18.698], [1.734, 9.68, 23.791], [6.75, 7.672, 19.219], [4.543, 6.181, 23.754], [3.696, 6.253, 19.939], [1.735, 6.177, 23.791], [0.624, 10.177, 19.033], [6.988, 6.193, 23.805], [1.738, 2.678, 23.79], [1.054, 5.108, 17.931], [4.593, 4.437, 21.789], [0.591, 7.93, 23.368], [4.589, 0.935, 21.792], [0.59, 4.43, 23.367], [1.87, 3.122, 18.404], [8.226, 6.594, 16.01], [4.546, 2.689, 23.746], [1.361, 2.57, 16.57], [7.402, 2.741, 18.325], [2.864, 6.209, 17.814], [3.788, 2.767, 15.478], [4.348, 0.897, 19.582], [2.028, 1.185, 14.106], [10.057, 6.477, 17.271], [9.836, 0.944, 21.78], [3.552, 9.59, 20.121], [9.84, 7.938, 21.784], [4.593, 7.929, 21.794], [9.793, 9.693, 23.738], [5.839, 4.44, 23.379], [8.426, 6.193, 22.272], [5.229, 4.601, 13.83], [7.311, 7.941, 21.987], [6.988, 2.691, 23.799], [6.985, 9.691, 23.796], [8.532, 9.796, 20.208], [4.765, 4.212, 19.729], [0.258, 4.478, 15.031], [2.062, 0.93, 21.976], [9.794, 6.188, 23.745], [0.532, 2.47, 19.555], [8.424, 2.694, 22.268], [3.179, 9.681, 22.274], [9.029, 9.571, 14.759], [6.84, 6.288, 17.554], [6.471, 4.691, 18.826], [9.837, 4.442, 21.783], [2.066, 7.928, 21.982], [7.31, 4.447, 21.988], [2.062, 4.429, 21.977], [8.567, 3.404, 16.612], [9.796, 2.69, 23.74], [5.841, 7.937, 23.381], [3.178, 2.681, 22.269], [6.338, 9.894, 14.211], [6.026, 4.81, 16.325], [4.102, 10.232, 15.776], [5.541, 3.307, 15.359], [4.468, 9.012, 14.286], [8.332, 0.831, 18.098], [6.5, 2.067, 14.166], [1.83, 9.87, 13.329], [4.634, 7.209, 17.75], [2.403, 5.104, 11.363], [1.212, 9.957, 16.497], [8.398, 2.571, 20.058], [0.27, 7.131, 15.386], [3.124, 1.33, 18.056], [9.855, 1.538, 14.422], [9.395, 3.307, 14.988], [1.694, 6.678, 14.409], [2.444, 8.319, 14.303], [5.858, 0.032, 16.47], [3.594, 4.344, 18.093], [2.156, 3.845, 15.272], [0.791, 6.081, 12.684]]}, "structure_after_r2SCAN": {"cell_angstrom": [10.5, 10.5, 29.0], "elements": "Si O O O O Si O Si O O O O O O O O Si O O O O Si Si O Si Si Si Si O O O O O O O O O Si O O O Si Si O O O Si O Si Si Si Si O O Si O O O O O O O Si Si O O Si Si O Si O O Hf O O O Hf O O Hf O Hf Hf Hf O O O Hf Hf Hf O O O O O O O O O O O Hf O Hf Hf O O O Hf Hf O Hf O Hf O O O O O Hf Hf O O O O O Hf O O O O Hf Hf O Hf O O O O O O O Hf Hf O O O Nb Mg O O Mg O Nb O O O O O Nb Nb O Mg O Mg O", "tags": "1111100110011010000000000111011101111111110010011001101101101011000000012121111111212112121212121221222211211111112122222122211122122111222212221111111111111111111111", "positions_angstrom": [[10.283, 9.372, 10.931], [4.098, 4.683, 10.656], [8.76, 7.369, 13.128], [-0.018, 7.781, 11.047], [3.842, 0.119, 10.158], [8.188, 0.898, 6.844], [1.486, 5.811, 5.195], [4.124, 0.524, 11.688], [8.939, 5.55, 11.297], [5.612, 6.841, 7.192], [10.018, 4.666, 8.454], [9.065, 3.015, 11.006], [2.642, 5.756, 15.647], [2.063, 1.444, 7.815], [8.793, 9.465, 10.348], [3.98, 1.221, 5.866], [5.26, 0.381, 6.437], [0.76, 6.857, 7.51], [5.217, 0.581, 8.038], [10.128, 4.132, 5.948], [8.543, 2.496, 7.171], [6.962, 6.324, 7.99], [1.515, 7.2, 6.104], [6.756, 0.891, 6.032], [4.861, 9.972, 9.146], [9.758, 6.718, 12.072], [0.071, 2.622, 10.684], [6.605, 0.714, 13.222], [9.312, 0.175, 5.87], [5.711, 6.346, 11.77], [8.407, 3.985, 13.404], [2.132, 3.793, 13.07], [3.102, 7.544, 6.318], [10.422, 9.908, 12.536], [5.681, 0.819, 11.907], [3.59, 9.85, 12.618], [6.242, 9.402, 9.783], [0.524, 9.181, 17.689], [0.969, 10.148, 10.109], [0.011, 1.821, 9.283], [6.325, 5.572, 9.278], [5.709, 5.135, 10.7], [1.259, 4.335, 5.908], [4.125, 8.691, 8.453], [1.725, 5.934, 9.73], [7.865, 5.227, 7.125], [2.407, 1.551, 6.185], [5.498, 7.304, 14.15], [4.953, 6.09, 13.212], [0.943, 5.465, 8.331], [9.067, 4.085, 7.203], [7.724, 9.192, 9.164], [6.715, 4.004, 11.28], [0.387, 9.993, 7.734], [9.328, 0.151, 13.617], [8.115, 0.566, 12.645], [1.448, 0.438, 5.489], [0.665, 1.792, 11.938], [3.312, 6.188, 12.774], [7.754, 7.709, 8.423], [1.202, 3.767, 10.603], [8.077, 10.421, 8.189], [8.244, 4.157, 11.791], [2.016, 2.204, 12.76], [0.643, 8.482, 5.552], [5.111, 9.277, 6.113], [0.287, 9.986, 6.111], [4.492, 8.036, 6.996], [2.027, 2.975, 5.451], [0.948, 0.635, 8.735], [1.867, 4.512, 7.411], [3.307, 1.9, 11.858], [8.273, 9.682, 22.145], [6.034, 2.02, 16.682], [4.392, 9.675, 23.631], [3.163, 2.739, 20.03], [9.617, 0.989, 19.606], [6.823, 8.742, 16.51], [8.498, 5.982, 18.34], [7.574, 8.102, 14.676], [5.607, 2.38, 19.362], [4.697, 8.08, 19.506], [0.438, 0.921, 23.242], [2.454, 0.864, 16.074], [7.158, 0.933, 21.862], [1.3, 7.711, 17.842], [9.486, 8.533, 17.572], [5.69, 0.928, 23.256], [7.62, 9.365, 18.358], [3.03, 6.166, 22.151], [5.581, 10.078, 18.578], [1.583, 9.668, 23.67], [6.614, 7.68, 19.112], [4.392, 6.17, 23.633], [3.552, 6.248, 19.817], [1.585, 6.166, 23.67], [0.504, 10.184, 18.918], [6.838, 6.182, 23.684], [1.587, 2.667, 23.669], [0.932, 5.103, 17.834], [4.442, 4.426, 21.668], [0.44, 7.919, 23.246], [4.438, 0.923, 21.67], [0.439, 4.418, 23.245], [1.734, 3.125, 18.294], [8.124, 6.58, 15.91], [4.395, 2.678, 23.625], [1.245, 2.574, 16.443], [7.278, 2.76, 18.233], [2.74, 6.21, 17.758], [3.72, 2.75, 15.374], [4.214, 0.892, 19.479], [1.959, 1.186, 14.018], [9.934, 6.481, 17.204], [9.685, 0.933, 21.658], [3.421, 9.587, 19.994], [9.69, 7.927, 21.663], [4.442, 7.918, 21.673], [9.642, 9.682, 23.616], [5.689, 4.428, 23.258], [8.276, 6.182, 22.151], [5.164, 4.597, 13.742], [7.16, 7.93, 21.865], [6.838, 2.679, 23.678], [6.835, 9.68, 23.675], [8.407, 9.783, 20.086], [4.631, 4.196, 19.616], [0.22, 4.5, 14.921], [1.912, 0.918, 21.854], [9.644, 6.176, 23.624], [0.39, 2.467, 19.423], [8.274, 2.683, 22.147], [3.028, 9.669, 22.152], [8.935, 9.572, 14.708], [6.716, 6.298, 17.451], [6.33, 4.7, 18.723], [9.687, 4.43, 21.662], [1.916, 7.917, 21.861], [7.16, 4.435, 21.867], [1.912, 4.418, 21.856], [8.496, 3.429, 16.516], [9.646, 2.678, 23.618], [5.691, 7.926, 23.26], [3.028, 2.67, 22.147], [6.266, 9.89, 14.114], [5.949, 4.783, 16.235], [4.001, 10.236, 15.676], [5.474, 3.287, 15.264], [4.401, 8.998, 14.223], [8.202, 0.834, 17.99], [6.49, 2.072, 14.086], [1.787, 9.85, 13.299], [4.509, 7.203, 17.64], [2.366, 5.091, 11.343], [1.101, 9.944, 16.38], [8.27, 2.572, 19.94], [0.174, 7.139, 15.323], [3.004, 1.337, 17.944], [9.806, 1.528, 14.357], [9.371, 3.304, 14.923], [1.587, 6.658, 14.357], [2.381, 8.28, 14.236], [5.745, 0.019, 16.403], [3.467, 4.337, 17.978], [2.111, 3.849, 15.196], [0.718, 6.061, 12.604]]}, "run_times": ["melt and quench of 2 cells with the learned potential PET-MAD, 64 runs (166 atoms): 3,460 to 5,289 s each on 4 vCPUs (AMD EPYC).", "r²SCAN relaxation, 128 runs (166 atoms): 103 to 1,461 s each on 16 vCPUs (AMD EPYC, Intel Xeon).", "HSE06 single point, 4 runs (166 atoms): 423 to 511 s each on 16 vCPUs (AMD EPYC)."]}